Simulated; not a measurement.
{"fragment": "HI", "formula": "HI", "face": "θ-CuAl₂(101)", "about": "Part of a network of reactions for the thermal atomic layer deposition of CuAl2 on itself. The slab was cut from the crystal at rev-vdW-DF2's lattice (a = 6.044, c = 4.870 Å), and is 6.3 Å thick, with its lowest 42% of atoms held and Al and Cu outermost. In rev-vdW-DF2 its surface energy is 20% above that of the lowest face that was tried, (001), at chemical potentials midway between those of the film's equilibria with its two neighbouring solids. In rev-vdW-DF2's tests of this slab with Cl, CO and an adatom, a finer k-mesh than the energies' moved an energy of adsorption by up to 0.03 eV (2.5%), a wider cell (where the site was the same) by 0.01 eV (1.1%), and more held layers by 0.11 eV (10.4%), where the percentages are of those energies' mean size. By rev-vdW-DF2's static energies this ending would take up more Al even at the film's Al-poor limit, so a lone fragment here binds to a face that would probably be partly covered. The film is taken to be this form of the crystal, though it may grow in another, or be amorphous.", "method": "Plane-wave PAW DFT. rev-vdW-DF2 made the structures and vibrations, from starts that learned potentials proposed, and r²SCAN+rVV10, optB88-vdW and RPBE are single points on those structures. optB88-vdW is close kin to rev-vdW-DF2, so their agreement shows little, and RPBE has no dispersion, so it binds large fragments too weakly. A star marks what is adsorbed. Each fragment is alone in its cell on a clean face, where a film that grows is crowded and rough. Energies are electronic, with no zero-point energy unless they say so. The slab is Al48Cu24, with its lowest 30 atoms held, in a cell of 1.41 nm² by 25 Å, with a dipole correction. Its k-mesh is 2×2 shifted for structures and 3×3 shifted for energies, which are extrapolated from a Gaussian smearing of 0.2 eV. Each energy had a search for lower electronic states. rev-vdW-DF2's also tested for a magnet, and the other methods have spin only where it found one. Free molecules and solids were relaxed in rev-vdW-DF2 too, in cells and meshes of their own, and each method has one cutoff for them and the slab. Atoms count as bonded within 1.22 times the sum of their covalent radii plus 0.1 Å, and hollows of different stacking aren't told apart. Wavenumbers are with the slab held still, so by the reduced mass the stretch of a bond to one of its atoms is too low, by up to about half where that atom is much the lighter.", "search": "The learned potential PET-MAD relaxed 32 starts, which were made by docking it at random sites. It then tried 16 changes to the lowest. Another learned potential relaxed 48 more starts. DFT relaxed 5 of the proposed structures.", "known_errors": ["Against 9 binding energies of H, O and small molecules on Ru, Rh and Ir, derived from measurements, the mean absolute error was 0.33 eV (29% of the mean size) in rev-vdW-DF2, 0.49 (43%) in r²SCAN+rVV10, 0.33 (29%) in optB88-vdW and 0.29 (25%) in RPBE. In rev-vdW-DF2, all of them were too strong. RPBE's error is mostly that of NH₃ and two alkanes, which it binds too weakly or not at all. In rev-vdW-DF2, 7 differences between them of over 0.2 eV (0.61 on average) were 25% off, and 100% had the right sign. So rev-vdW-DF2 missed our pass mark (0.2 eV and 25%, with differences under 50% off and 85% right in sign). Trends between faces are barely tested. No measured case had a halogen, a precursor or a large ligand, or was on Mo or a compound.", "A random 75 early fragments were searched again, about three times as hard and from another seed. In rev-vdW-DF2 that found a state over 0.1 eV lower (3% of a mean formation energy) in 6 of them, by at most 0.8 eV. The larger ones among them had had about 50 to 65 starts on PET-MAD, where later ones have 112."], "first_starts_that_became_something_else_on_PET-MAD": {"H* + I*": 21}, "adsorption_energy_eV": {"reaction": "HI(g) → HI*", "rev-vdW-DF2": -0.3, "r²SCAN+rVV10": -0.29, "optB88-vdW": -0.34, "RPBE": 0.07, "range": "0.41 eV, 164% of their mean size (0.05 eV without RPBE)", "signs": "differ, but only by RPBE's"}, "desorption": {"about": "Whole, by detailed balance with an ideal gas, assuming that every collision sticks with no barrier, on 15 sites a nm². It may react sooner. The adsorbate's atoms vibrate harmonically on a rigid slab, with imaginary modes and those under 50 cm⁻¹ raised to that, which understates the entropy of what is loosely bound.", "°C": [200, 300, 400], "rev-vdW-DF2_zero_point_change_on_adsorbing_eV": 0.02, "free_energy_of_adsorption_at_10_Pa_eV": {"rev-vdW-DF2": [0.73, 0.94, 1.14], "r²SCAN+rVV10": [0.74, 0.95, 1.15], "optB88-vdW": [0.69, 0.9, 1.1]}, "log10_rate_constant_per_s": {"rev-vdW-DF2": [11.7, 12.1, 12.3], "r²SCAN+rVV10": [11.8, 12.1, 12.4], "optB88-vdW": [11.2, 11.7, 12.0], "range": [0.6, 0.4, 0.4]}, "unbound_at_this_structure_or_too_weakly_bound_for_a_rate_in": ["RPBE"]}, "in_rev-vdW-DF2": {"bonded": "no bond to the slab", "bonds_to_the_slab_Å": "none, and the nearest contact is 3.56 Å", "own_bonds_Å": {"I1–H2": 1.65}, "bader_charge_e": -0.06, "bader_charges_e": {"I1": 0.02, "H2": -0.07}, "work_function_eV": {"clean": 4.6, "with_it": 4.46}, "largest_move_of_a_slab_atom_Å": 0.02, "wavenumbers_cm-1": "16 22 33 179 229 2052", "poses_and_their_eV_above_it_on_the_structures_mesh": [["no bond to the slab", 0.0], ["no bond to the slab", 0.04]], "structure_Å": "I1 0.00 0.00 2.61; H2 -0.97 -0.47 3.86"}, "doubts": ["Some of these results are doubtful; see the notes after them."], "notes_on_the_results": {"doubts": ["In DFT 1 of its 5 starts didn't stay whole, and the lowest of those became H* + I*, so this minimum may be a high and short-lived one, whose energy is no guide to how strongly the face binds it."]}, "run_times": ["a search for a fragment's poses with the learned potential PET-MAD (74 atoms): 100 s on 16 vCPUs (AMD EPYC).", "relaxations with a learned potential, and not DFT (74 atoms): 2 s on one shared H100.", "rev-vdW-DF2 relaxation of a slab, 6 runs (72 to 74 atoms): 53 to 423 s each on 16 vCPUs (AMD EPYC, Intel Xeon).", "rev-vdW-DF2 single point on a slab, with a search for lower electronic states, 3 runs (72 to 74 atoms): 18 to 295 s each on 16 vCPUs (AMD EPYC, Intel Xeon).", "r²SCAN+rVV10 single point on a slab, with a search for lower electronic states, 2 runs (72 to 74 atoms): 217 to 322 s each on 16 vCPUs (Intel Xeon).", "optB88-vdW single point on a slab, with a search for lower electronic states, 2 runs (72 to 74 atoms): 32 to 46 s each on 16 vCPUs (AMD EPYC, Intel Xeon).", "RPBE single point on a slab, with a search for lower electronic states, 2 runs (72 to 74 atoms): 27 to 29 s each on 16 vCPUs (AMD EPYC).", "rev-vdW-DF2 force constants of an adsorbate by finite differences in the DFT code (74 atoms): 399 s on 16 vCPUs (Intel Xeon)."]}